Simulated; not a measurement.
{"series": "Guests put into the same voids of amorphous Ta₄N, in which only the guest changes", "guest": "Li", "host": "amorphous Ta₄N", "what": "One extra Li atom, put in turn into each cell's roomiest void and the roomiest that lies 4.5 Å or more from that, and the lowest way that was found out of the place in which it comes to rest. That can be the site of a host atom, which it has pushed away. These are single hops, often uphill or with neighbours moving too, and not a path across the film.", "method": "Plane-wave PAW DFT in our DFT code, in neutral cells at the host's own lattice, with a Gaussian smearing of 0.1 eV and no vibrational terms. r²SCAN relaxed the atoms to about 0.025 eV/Å, and ran climbing-image elastic bands to 0.06, at the one k-point (¼, ¼, ¼) and without the program's default test that a top has only one unstable direction. Its energies are single points with a search for lower electronic states, on a shifted 2×2×2 mesh, with a smooth cutoff centred on 510 eV, and are extrapolated to no smearing. PBEsol and RPBE have the same structures, scaled to the host's volume in that functional, with no relaxation or search of their own, so a very low barrier can come out negative. They start from r²SCAN's state, or for a foreign guest from V to Ni afresh, with a moment on it.", "search": "The learned potential PET-MAD-S 1.6 let the guest fall, up to six times, to any lower state that it found within 2 Å or behind a barrier under 0.3 eV. It then pulled it in up to 16 directions until it rested in a well 2 Å or more away, and relaxed up to six of those paths. r²SCAN ran up to four of the lowest. From r²SCAN's start, another learned potential then made bands to up to 32 points around the guest, and r²SCAN ran up to three of the lowest. Where r²SCAN met a lower start, both searches proposed again from there, for up to six rounds in all. r²SCAN's lowest band from the last start that moves the guest 1.8 Å or more is given, with any that ends in a well preferred. In 1 of the voids a like guest's result pointed to a much lower path or site, so its path, or its whole structure with this guest in its place, was tried too, with more rounds from any lower start. ", "definitions": "The solution energy is the cell's with the guest, less the host's and that of an atom of the guest's element. Where the host relaxed to a lower state once the guest was taken out, that state is the reference (host_settled_by_eV). The barrier is the path's top over its start, and the top over the element is the sum of those two. Any settling of the glass along the path counts in its top and end. An element's reference is its crystal, relaxed in each functional: body-centred cubic Li. A rate is (kT/h) exp(−barrier/kT), with that prefactor assumed, for a guest that is already at the start. It ignores the hop back, and so is no rate of diffusion. Neighbours lie within 0.45 Å of the sum of the two covalent radii. Charges and volumes are Bader's, and are null where the program warned of unstable basins at or beside the guest, and for Be, whose charges proved erratic. Moments are Hirshfeld's, and in a host that is otherwise no magnet a small one on the cell alone may be an artefact. atoms_near lists those within 3.6 Å of the guest, by their x, y and z from it in Å. band is at the one k-point, and gives each image's distance of the guest from its start in Å, and its energy in eV. Of the other bands, an unfinished one was usually stopped as too high, so its top is no saddle, and one to no well ends under 0.05 eV below its top. band's_warnings are the program's own codes. estimated_change_at_a_relaxed_volume_eV comes from the pressures and the bulk modulus, and isn't included in any value.", "lab_check": "This missed its check. It rests on three loose measurements of Cu's activation energy, with a mark of 25% on average. The last probably includes the energy of solution, and our mean top over the element is 58% under it. We found no value that we could use for amorphous Ta–N, Ta–Si–N, Ti–Si–N, W–N or a carbide. In 32 scored cases in metallic glasses the same barrier was on average 53% off, and too low in all. So these single hops' barriers and rates shouldn't be taken for those of long-range diffusion. No solution energy was checked.", "known_errors": "Sites differ, so in nitrides and carbides a case's mean solution energy has a standard error of about 0.24 eV (34% of its typical size), and its mean barrier one of 0.23 eV (18%). In other hosts those are 0.16 eV (26%) and 0.18 eV (16%). A missed path leaves a barrier too high, and a missed site leaves a solution energy too high and usually its barrier too low. A settling of the glass that no run exposed counts as binding, and leaves a solution energy too low. The later rounds of the search lowered the first round's top by over 0.1 eV in 161 of 791 voids. In 5% of hops the motion across the top is chiefly the host's, so the barrier of the guest's own step may differ. In 15 cases, a search twice as hard from another seed moved 90 solution energies by a mean of 0.24 eV (31% of their mean size): 22 down and 14 up by over 0.1 eV, and at worst by 2.0. It moved 88 barriers by a mean of 0.29 eV (22% of their mean size): 22 down and 24 up by over 0.1 eV, and at worst by 2.5. It moved those 15 cases' mean barriers by a mean of 0.16 eV (12% of their mean size). Going from the one k-point to the mesh moved 1309 barriers of voids and vacancies by a mean of 0.05 eV (5% of their mean size), and a 3×3×3 mesh then moved 16 voids' barriers by a mean of 0.02 eV (1% of their mean size). VASP's r²SCAN, on the same structures, differed from 23 barriers by a mean of 0.005 eV (0.5% of their mean size). The test of a top's order left 13 voids' barriers unchanged, 12 of them in metallic glasses. Three more, in trial cells of nitrides, gave no comparison, as the repeat found a lower start. No larger cell was tried.", "the_host": {"cells": "3 periodic cells with no surface, chosen from four or five for a low energy and no strong Bragg peak, though so small a cell can be partly ordered or demixed. Learned potentials quenched them from the melt (NEP89, under 1 GPa, at about 200 K/ps; PET-MAD-S 1.6 at about 300 K/ps), with springs to keep hot anions from pairing. The learned PET-MAD-S 1.6 annealed each briefly and kept whichever of 650 or more local disturbances, swaps of unlike atoms among them, lowered it, and r²SCAN relaxed it to about zero stress. Such a glass can still settle further, and a deposited film can be more porous, less pure or crystalline.", "atoms_in_a_cell": {"N": 20, "Ta": 80}, "in_r²SCAN_without_spin": {"density_g_cm3": 15.5, "one_cell's_rough_bulk_modulus_GPa": 220, "states_at_the_Fermi_level_per_eV_and_atom": 0.56, "mean_Bader_charges_e": {"N": -1.79, "Ta": 0.45}}}, "over_the_voids": {"solution_energy_eV": {"count": 6, "mean": {"r²SCAN": 0.34, "PBEsol": 0.29, "RPBE": 0.39}, "r²SCAN's_range": [1.37], "r²SCAN's_standard_error": 0.24, "methods'_agreement_beyond_0.05_eV": {"on_each_member's_sign": {"agree": 3, "disagree": 0, "too_close_to_tell": 3}, "on_each_pair's_order": {"agree": 12, "disagree": 0, "too_close_to_tell": 3}}}, "barrier_eV": {"count": 6, "mean": {"r²SCAN": 1.79, "PBEsol": 1.79, "RPBE": 1.65}, "r²SCAN's_range": [1.18, 2.87], "r²SCAN's_standard_error": 0.27, "methods'_agreement_beyond_0.05_eV": {"on_each_member's_sign": {"agree": 6, "disagree": 0}, "on_each_pair's_order": {"agree": 14, "disagree": 0, "too_close_to_tell": 1}}}, "top_over_the_element_eV": {"count": 6, "mean": {"r²SCAN": 2.13, "PBEsol": 2.09, "RPBE": 2.03}, "r²SCAN's_range": [2.84], "r²SCAN's_standard_error": 0.22, "methods'_agreement_beyond_0.05_eV": {"on_each_member's_sign": {"agree": 6, "disagree": 0}, "on_each_pair's_order": {"agree": 14, "disagree": 0, "too_close_to_tell": 1}}}}, "voids": [{"cell": 1, "solution_energy_eV": {"PBEsol": -0.13, "RPBE": -0.03}, "barrier_eV": {"PBEsol": 1.58, "RPBE": 1.35}, "top_over_the_element_eV": {"PBEsol": 1.45, "RPBE": 1.32}, "end_over_start_eV": {"PBEsol": 1.04, "RPBE": 0.88}, "log10_of_the_hop's_rate_per_s": {"100 °C": {"r²SCAN": -7.0, "PBEsol": -8.5, "RPBE": -5.3, "spread": 3.2}, "400 °C": {"r²SCAN": 2.1, "PBEsol": 1.3, "RPBE": 3.0, "spread": 1.7}}, "in_r²SCAN": {"start's_distance_from_the_void_Å": 0.6, "at_the_start": {"neighbours": {"N": {"count": 2, "shortest_Å": 1.78, "mean_Å": 1.9}, "Ta": {"count": 10, "shortest_Å": 2.39, "mean_Å": 2.84}}, "charge_e": 0.81, "volume_Å³": 2.6, "moment_μB": 0.0, "atoms_near": "N -1.73 0.17 0.38; N 0.43 -0.04 -1.97; Ta 2.17 -0.42 -0.91; Ta -1.67 -1.89 0.68; Ta 1.04 2.30 0.86; Ta -1.59 2.21 0.00; Ta -1.61 0.11 -2.26; N 0.56 0.95 2.65; Ta 0.82 -1.15 2.61; Ta 0.70 2.12 -2.02; Ta 1.21 -2.79 0.27; Ta 0.07 -2.18 -2.17; Ta -1.62 0.51 2.66; N -1.26 -1.65 2.77; N -0.09 3.55 -0.48"}, "host_atoms_displaced_over_1_Å_at_the_start": {}, "rise_in_the_cell's_pressure_on_insertion_GPa": 1.03, "estimated_change_at_a_relaxed_volume_eV": {"solution_energy": -0.02, "barrier": -0.03}, "at_the_top": {"neighbours": {"N": {"count": 2, "shortest_Å": 1.75, "mean_Å": 1.92}, "Ta": {"count": 8, "shortest_Å": 2.3, "mean_Å": 2.79}}, "charge_e": 0.81, "volume_Å³": 2.7, "moment_μB": 0.0}, "moving_most_across_the_top": "the guest", "at_the_end": {"neighbours": {"N": {"count": 1, "shortest_Å": 2.02, "mean_Å": 2.02}, "Ta": {"count": 8, "shortest_Å": 2.37, "mean_Å": 2.69}}, "charge_e": 0.79, "volume_Å³": 2.7, "moment_μB": 0.0}, "jump_Å": 3.44, "neighbours_left_behind": 8, "other_atoms_that_moved_over_1_Å": [], "band": [[0.0, 0.0], [0.7, 0.4], [1.3, 1.07], [1.9, 1.18], [2.5, 1.47], [3.1, 1.17], [3.4, 0.98]], "other_bands'_tops_eV": ["1.47", "1.77", "1.77", "2.86 (unfinished)"], "moved_with_spin": false, "rise_in_the_cell's_pressure_from_start_to_top_GPa": 0.54}}, {"cell": 1, "solution_energy_eV": {"r²SCAN": 0.66, "PBEsol": 0.54, "RPBE": 0.69}, "barrier_eV": {"r²SCAN": 1.22, "PBEsol": 1.2, "RPBE": 1.14}, "top_over_the_element_eV": {"r²SCAN": 1.88, "PBEsol": 1.74, "RPBE": 1.84}, "end_over_start_eV": {"r²SCAN": 1.05, "PBEsol": 1.07, "RPBE": 1.05}, "log10_of_the_hop's_rate_per_s": {"100 °C": {"r²SCAN": -3.6, "PBEsol": -3.3, "RPBE": -2.5, "spread": 1.1}, "400 °C": {"r²SCAN": 4.0, "PBEsol": 4.2, "RPBE": 4.6, "spread": 0.6}}, "in_r²SCAN": {"start's_distance_from_the_void_Å": 0.8, "at_the_start": {"neighbours": {"Ta": {"count": 9, "shortest_Å": 2.5, "mean_Å": 2.73}}, "charge_e": 0.79, "volume_Å³": 2.8, "moment_μB": 0.0, "atoms_near": "Ta 2.08 0.58 -1.24; Ta -1.79 -1.40 1.18; Ta 1.04 0.51 2.32; Ta -0.33 2.21 -1.40; Ta -1.58 1.83 1.11; Ta 0.19 -2.42 -1.11; N 0.01 -2.59 0.96; Ta -2.79 0.19 -0.86; Ta -0.73 -0.55 -2.80; Ta 2.31 -1.91 0.70; N 2.16 -1.69 -1.44; Ta 1.93 2.77 0.70"}, "host_atoms_displaced_over_1_Å_at_the_start": {}, "rise_in_the_cell's_pressure_on_insertion_GPa": 0.73, "estimated_change_at_a_relaxed_volume_eV": {"solution_energy": -0.01, "barrier": -0.02}, "at_the_top": {"neighbours": {"N": {"count": 1, "shortest_Å": 1.87, "mean_Å": 1.87}, "Ta": {"count": 9, "shortest_Å": 2.35, "mean_Å": 2.83}}, "charge_e": 0.8, "volume_Å³": 2.9, "moment_μB": 0.0}, "moving_most_across_the_top": "the guest", "at_the_end": {"neighbours": {"N": {"count": 1, "shortest_Å": 1.85, "mean_Å": 1.85}, "Ta": {"count": 9, "shortest_Å": 2.48, "mean_Å": 2.76}}, "charge_e": 0.81, "volume_Å³": 2.8, "moment_μB": 0.0}, "jump_Å": 2.19, "neighbours_left_behind": 4, "other_atoms_that_moved_over_1_Å": ["Ta 1.4", "Ta 1.0"], "band": [[0.0, 0.0], [0.1, 0.17], [0.1, 0.55], [0.5, 0.78], [1.0, 1.07], [1.6, 1.19], [2.0, 1.14], [2.2, 1.13]], "other_bands'_tops_eV": ["1.19", "2.25 (unfinished)", "2.44 (unfinished)"], "moved_with_spin": false, "rise_in_the_cell's_pressure_from_start_to_top_GPa": 0.42}}, {"cell": 2, "doubts": ["Some of these results are doubtful; see the notes after them."], "solution_energy_eV": {"r²SCAN": -0.07, "RPBE": 0.0}, "barrier_eV": {"r²SCAN": 2.21, "PBEsol": 2.29, "RPBE": 2.06}, "top_over_the_element_eV": {"r²SCAN": 2.15, "PBEsol": 2.15, "RPBE": 2.06}, "end_over_start_eV": {"r²SCAN": 1.05, "PBEsol": 1.25, "RPBE": 0.87}, "log10_of_the_hop's_rate_per_s": {"100 °C": {"r²SCAN": -17.0, "PBEsol": -18.0, "RPBE": -15.0, "spread": 3.0}, "400 °C": {"r²SCAN": -3.4, "PBEsol": -4.0, "RPBE": -2.3, "spread": 1.7}}, "in_r²SCAN": {"start's_distance_from_the_void_Å": 0.1, "at_the_start": {"neighbours": {"N": {"count": 3, "shortest_Å": 1.91, "mean_Å": 2.0}, "Ta": {"count": 8, "shortest_Å": 2.58, "mean_Å": 2.78}}, "charge_e": 0.83, "volume_Å³": 2.6, "moment_μB": 0.0, "atoms_near": "N -1.70 0.24 -0.83; N 1.07 1.25 1.02; N 0.98 -0.05 -1.91; Ta 1.35 -1.95 -1.04; Ta -0.12 2.58 -0.21; Ta -1.82 -1.84 -0.10; Ta 2.34 0.99 -0.70; Ta 1.86 -0.63 1.88; Ta -2.38 1.05 1.11; Ta -0.76 -0.91 -2.70; N -1.16 1.18 2.76; Ta -0.93 -1.02 3.08; N -2.72 -1.07 1.89; Ta 0.61 1.86 -2.98; Ta -2.21 1.96 -2.05"}, "host_atoms_displaced_over_1_Å_at_the_start": {}, "rise_in_the_cell's_pressure_on_insertion_GPa": 0.61, "estimated_change_at_a_relaxed_volume_eV": {"solution_energy": -0.01, "barrier": -0.06}, "at_the_top": {"neighbours": {"N": {"count": 2, "shortest_Å": 1.76, "mean_Å": 1.87}, "Ta": {"count": 9, "shortest_Å": 2.38, "mean_Å": 2.8}}, "charge_e": 0.81, "volume_Å³": 2.6, "moment_μB": 0.0, "atoms_near": "N -0.82 0.65 1.42; N 1.96 -0.03 -0.23; Ta 1.16 -1.23 -1.67; Ta -1.40 2.18 -0.13; Ta -0.79 -1.64 1.90; Ta 1.51 1.88 -1.13; Ta -2.71 -0.22 0.51; Ta 2.09 -1.77 0.93; Ta 0.61 2.43 1.68; Ta -1.59 -2.55 -0.83; Ta -2.10 -0.26 -2.39; N -0.34 2.85 -1.82; Ta 3.07 0.95 1.20"}, "moving_most_across_the_top": "Ta, 4.6 Å from the guest", "at_the_end": {"neighbours": {"N": {"count": 2, "shortest_Å": 1.88, "mean_Å": 1.97}, "Ta": {"count": 9, "shortest_Å": 2.78, "mean_Å": 2.89}}, "charge_e": 0.83, "volume_Å³": 2.9, "moment_μB": 0.0}, "jump_Å": 2.55, "neighbours_left_behind": 6, "other_atoms_that_moved_over_1_Å": ["Ta 2.6", "Ta 2.0"], "band": [[0.0, 0.0], [0.1, 0.18], [0.2, 0.29], [0.6, 0.66], [1.1, 0.97], [1.6, 1.58], [1.9, 1.87], [2.1, 2.14], [2.3, 1.96], [2.4, 1.38], [2.5, 0.96]], "other_bands'_tops_eV": ["2.93", "2.21 (to no well)", "3.09 (unfinished)", "3.61 (unfinished)", "3.79 (unfinished)"], "moved_with_spin": false, "rise_in_the_cell's_pressure_from_start_to_top_GPa": 1.14}, "notes_on_the_results": {"doubts": ["The motion across the top is chiefly that of other atoms, so the barrier of the hopping atom's own step may differ."]}}, {"cell": 2, "solution_energy_eV": {"r²SCAN": -0.04, "PBEsol": -0.05, "RPBE": 0.0}, "barrier_eV": {"r²SCAN": 2.87, "PBEsol": 2.83, "RPBE": 2.7}, "top_over_the_element_eV": {"r²SCAN": 2.84, "PBEsol": 2.77, "RPBE": 2.7}, "end_over_start_eV": {"r²SCAN": 2.45, "PBEsol": 2.38, "RPBE": 2.31}, "log10_of_the_hop's_rate_per_s": {"100 °C": {"r²SCAN": -25.9, "PBEsol": -25.3, "RPBE": -23.6, "spread": 2.3}, "400 °C": {"r²SCAN": -8.4, "PBEsol": -8.0, "RPBE": -7.1, "spread": 1.3}}, "in_r²SCAN": {"start's_distance_from_the_void_Å": 0.2, "at_the_start": {"neighbours": {"Ta": {"count": 10, "shortest_Å": 2.49, "mean_Å": 2.73}}, "charge_e": 0.79, "volume_Å³": 2.7, "moment_μB": 0.0}, "host_atoms_displaced_over_1_Å_at_the_start": {}, "rise_in_the_cell's_pressure_on_insertion_GPa": 0.92, "estimated_change_at_a_relaxed_volume_eV": {"solution_energy": -0.02, "barrier": -0.04}, "at_the_top": {"neighbours": {"Ta": {"count": 9, "shortest_Å": 2.19, "mean_Å": 2.73}}, "charge_e": 0.76, "volume_Å³": 2.6, "moment_μB": 0.0, "atoms_near": "Ta -1.71 -1.29 0.45; Ta 1.06 1.89 -0.55; Ta 1.81 -0.94 -1.35; Ta 0.92 -1.82 1.56; Ta -0.80 1.87 1.66; Ta -2.11 1.68 -0.97; Ta -1.29 -0.44 -2.67; Ta 2.96 0.54 1.16; N 2.81 -1.60 0.37; N -2.26 -1.97 -1.54; Ta -0.28 -2.98 -1.60"}, "moving_most_across_the_top": "the guest", "at_the_end": {"neighbours": {"Ta": {"count": 10, "shortest_Å": 2.29, "mean_Å": 2.75}}, "charge_e": 0.76, "volume_Å³": 2.5, "moment_μB": 0.0}, "jump_Å": 4.09, "neighbours_left_behind": 7, "other_atoms_that_moved_over_1_Å": [], "band": [[0.0, 0.0], [0.5, 0.31], [1.2, 1.2], [1.8, 1.95], [2.5, 2.66], [3.0, 2.86], [3.4, 2.76], [3.8, 2.47], [4.1, 2.39]], "other_bands'_tops_eV": ["2.86", "2.94 (to no well)", "3.16 (unfinished)", "3.21 (unfinished)", "3.30 (unfinished)"], "moved_with_spin": false, "rise_in_the_cell's_pressure_from_start_to_top_GPa": 0.7}}, {"cell": 3, "solution_energy_eV": {"r²SCAN": 0.23, "PBEsol": 0.2, "RPBE": 0.26}, "barrier_eV": {"r²SCAN": 1.79, "PBEsol": 1.78, "RPBE": 1.57}, "top_over_the_element_eV": {"r²SCAN": 2.02, "PBEsol": 1.99, "RPBE": 1.84}, "end_over_start_eV": {"r²SCAN": 1.56, "PBEsol": 1.6, "RPBE": 1.4}, "log10_of_the_hop's_rate_per_s": {"100 °C": {"r²SCAN": -11.2, "PBEsol": -11.2, "RPBE": -8.3, "spread": 2.9}, "400 °C": {"r²SCAN": -0.2, "PBEsol": -0.2, "RPBE": 1.4, "spread": 1.6}}, "in_r²SCAN": {"start's_distance_from_the_void_Å": 0.2, "at_the_start": {"neighbours": {"N": {"count": 1, "shortest_Å": 2.38, "mean_Å": 2.38}, "Ta": {"count": 8, "shortest_Å": 2.52, "mean_Å": 2.62}}, "charge_e": 0.79, "volume_Å³": 2.7, "moment_μB": 0.0, "atoms_near": "N 2.32 -0.14 -0.53; Ta -0.59 0.08 -2.45; Ta 1.42 1.81 -1.05; Ta -1.55 -2.02 -0.33; Ta -0.33 2.24 1.32; Ta 1.39 -2.19 -0.39; Ta 2.14 0.04 1.55; Ta -2.25 0.37 1.41; Ta -0.39 -1.59 2.22; N -0.06 2.21 -2.48; Ta -1.55 2.88 -1.10; Ta -3.09 0.44 -1.55; Ta 2.30 -0.42 -2.67"}, "host_atoms_displaced_over_1_Å_at_the_start": {}, "rise_in_the_cell's_pressure_on_insertion_GPa": 0.83, "estimated_change_at_a_relaxed_volume_eV": {"solution_energy": -0.01, "barrier": -0.07}, "at_the_top": {"neighbours": {"N": {"count": 2, "shortest_Å": 2.03, "mean_Å": 2.15}, "Ta": {"count": 10, "shortest_Å": 2.67, "mean_Å": 3.0}}, "charge_e": 0.85, "volume_Å³": 3.2, "moment_μB": 0.0, "atoms_near": "N 1.53 -1.33 0.13; N -1.77 0.36 -1.37; Ta -1.24 -1.58 -1.75; Ta -1.16 1.14 2.11; Ta 2.76 0.41 0.03; Ta -0.02 0.86 -2.69; Ta 1.42 -1.19 2.25; Ta 1.58 -1.52 -2.11; Ta -2.23 2.12 -0.48; Ta 1.60 1.74 2.30; Ta 0.68 -3.27 0.30; Ta -0.06 3.28 0.77"}, "moving_most_across_the_top": "the guest", "at_the_end": {"neighbours": {"N": {"count": 2, "shortest_Å": 2.17, "mean_Å": 2.3}, "Ta": {"count": 11, "shortest_Å": 2.69, "mean_Å": 2.98}}, "charge_e": 0.84, "volume_Å³": 3.1, "moment_μB": 0.0}, "jump_Å": 2.24, "neighbours_left_behind": 4, "other_atoms_that_moved_over_1_Å": ["Ta 2.6", "N 1.2"], "band": [[0.0, 0.0], [0.1, 0.78], [0.1, 0.48], [0.2, 0.82], [0.4, 1.59], [0.4, 1.26], [0.8, 1.56], [1.6, 1.77], [2.1, 1.73], [2.2, 1.69], [2.2, 1.54]], "band's_warnings": ["neb_end_point"], "other_bands'_tops_eV": ["1.97", "1.97 (unfinished)", "2.78 (unfinished)", "2.78 (unfinished)"], "moved_with_spin": false, "rise_in_the_cell's_pressure_from_start_to_top_GPa": 1.11}}, {"cell": 3, "doubts": ["Some of these results are doubtful; see the notes after them."], "solution_energy_eV": {"r²SCAN": 1.37, "RPBE": 1.39}, "barrier_eV": {"r²SCAN": 1.18, "PBEsol": 1.07, "RPBE": 1.05}, "top_over_the_element_eV": {"r²SCAN": 2.56, "PBEsol": 2.42, "RPBE": 2.44}, "end_over_start_eV": {"r²SCAN": 1.03, "PBEsol": 0.89}, "log10_of_the_hop's_rate_per_s": {"100 °C": {"r²SCAN": -3.1, "PBEsol": -1.6, "RPBE": -1.3, "spread": 1.8}, "400 °C": {"r²SCAN": 4.3, "PBEsol": 5.1, "RPBE": 5.3, "spread": 1.0}}, "host_settled_by_eV": {"r²SCAN": 0.04}, "in_r²SCAN": {"start's_distance_from_the_void_Å": 0.3, "at_the_start": {"neighbours": {"N": {"count": 1, "shortest_Å": 2.04, "mean_Å": 2.04}, "Ta": {"count": 8, "shortest_Å": 2.33, "mean_Å": 2.68}}, "charge_e": 0.78, "volume_Å³": 2.6, "moment_μB": 0.0, "atoms_near": "N -1.69 -0.94 0.68; Ta -0.61 2.24 -0.24; Ta -0.24 -2.37 0.14; Ta 0.63 0.61 -2.33; Ta -0.39 -0.16 2.46; Ta 2.04 -0.60 1.36; Ta -2.11 -0.48 -1.57; Ta 2.80 1.50 -0.26; Ta -3.08 0.61 1.09; N 1.32 -2.89 -1.22; N 1.38 3.11 0.23; Ta 2.66 -1.30 -1.77; Ta 1.46 2.25 2.17"}, "host_atoms_displaced_over_1_Å_at_the_start": {}, "rise_in_the_cell's_pressure_on_insertion_GPa": 1.09, "estimated_change_at_a_relaxed_volume_eV": {"solution_energy": -0.04, "barrier": -0.02}, "at_the_top": {"neighbours": {"N": {"count": 1, "shortest_Å": 1.84, "mean_Å": 1.84}, "Ta": {"count": 9, "shortest_Å": 2.36, "mean_Å": 2.74}}, "charge_e": 0.78, "volume_Å³": 2.6, "moment_μB": 0.0, "atoms_near": "N -0.28 -1.68 -0.68; Ta -2.07 1.09 0.29; Ta 1.49 0.25 1.89; Ta -0.41 -0.35 -2.49; Ta 1.75 -1.69 -0.87; Ta -0.70 -2.07 1.45; Ta 1.20 2.18 -0.94; Ta 0.20 2.57 1.62; Ta -2.33 -1.81 -0.95; Ta -0.81 0.56 3.24"}, "moving_most_across_the_top": "Ta, 6.5 Å from the guest", "at_the_end": {"neighbours": {"N": {"count": 1, "shortest_Å": 1.89, "mean_Å": 1.89}, "Ta": {"count": 9, "shortest_Å": 2.42, "mean_Å": 2.74}}, "charge_e": 0.79, "volume_Å³": 2.6, "moment_μB": 0.0}, "jump_Å": 1.95, "neighbours_left_behind": 3, "other_atoms_that_moved_over_1_Å": ["N 1.2"], "band": [[0.0, 0.0], [0.3, 0.14], [0.7, 0.37], [1.0, 0.79], [1.4, 0.88], [1.8, 0.84], [1.9, 1.14], [1.9, 1.07], [1.9, 1.0]], "other_bands'_tops_eV": ["1.28 (unfinished)", "1.29 (unfinished)", "1.68 (unfinished)", "1.69 (unfinished)", "1.70 (unfinished)"], "proposed_paths_that_gave_no_band": 1, "moved_with_spin": false, "rise_in_the_cell's_pressure_from_start_to_top_GPa": 0.35}, "notes_on_the_results": {"doubts": ["The motion across the top is chiefly that of other atoms, so the barrier of the hopping atom's own step may differ."]}}], "run_times": ["a search for paths on the learned potential PET-MAD-S 1.6 (101 atoms): 2,254 s on 16 vCPUs (AMD EPYC).", "r²SCAN relaxations and elastic bands in our DFT code, for a guest in a void, 15 runs (101 atoms): 40 to 124 s each on one H100.", "searches for saddles and their ends with a learned potential, and not DFT, 6 runs (101 atoms): 39 to 78 s each on one shared H100.", "searches for lower electronic states, and single points in r²SCAN, PBEsol and RPBE, in our DFT code, 8 runs (100 to 101 atoms): 65 to 181 s each on one H100.", "a search for paths on the learned potential PET-MAD-S 1.6 (101 atoms): 2,093 s on 4 vCPUs (AMD EPYC).", "r²SCAN relaxation of an element's crystal in our DFT code (1 atoms): 8 s on 8 vCPUs (AMD EPYC).", "PBEsol relaxation of an element's crystal in our DFT code (1 atoms): 7 s on 8 vCPUs (AMD EPYC).", "RPBE relaxation of an element's crystal in our DFT code (1 atoms): 6 s on 8 vCPUs (AMD EPYC).", "searches for lower electronic states, and single points in r²SCAN, PBEsol and RPBE, in our DFT code, 2 runs (100 atoms): 51 to 53 s each on one H200."]}